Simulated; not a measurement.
{"formula": "C12H8FeN10", "space_group": "C2/m", "property": "Seebeck coefficient against doping and temperature", "of": {"carriers": "electrons"}, "method": {"name": "Boltzmann equation at a constant relaxation time, on r²SCAN's bands with spin–orbit coupling and without rVV10", "program": "The DFT code and BoltzTraP2 26.3.1", "known_error": "In our only tests with gaps over 1 eV in r²SCAN, on three oxides and TiCoSb, whose gaps reach 2.2 eV, it fell short of all 14 measured coefficients, typically by a third."}, "notes": ["BoltzTraP2 interpolated the bands from 175 k-points that symmetry leaves distinct, and misses further points near the edges by about 3 meV.", "Each mass is that of one parabolic band with as many electrons and the same conductivity or Seebeck coefficient.", "The values without an axis are for grains of all orientations side by side. In so low a symmetry the axes are the conductivity's principal ones, which are found anew at each doping and temperature.", "While one sign of carrier conducts, the coefficient depends on how the relaxation time changes with energy, and not on its length. The second set of values has scattering in proportion to the density of states, which in doped crystals missed measurements by more, nearly always falling short, and sometimes had the wrong sign.", "The highest power factor is sought among the dopings of 10¹⁷ to 10²¹ per cm³ that give the coefficient the carriers' own sign, and leave the Fermi level within 0.5 eV of the gap.", "Doping only moves the Fermi level in the static crystal's bands, which is crude at 10²¹ per cm³. Phonon drag and polarons are left out, and whether the crystal can be so doped or so heated isn't calculated.", "The remaining notes are on the crystal's structure and ground state.", "The gap in r²SCAN+rVV10 is typically 20 to 30% too narrow, by our tests."], "caution": "Some of these results are doubtful; see the notes after them.", "structure": {"cell": {"a": 16.373, "b": 7.068, "c": 6.186, "beta": 106.56}, "sites": [["Fe", "2a", 0, 0, 0], ["C", "4i", 0.1249, 0, 0.7529], ["C", "4i", 0.2048, 0, 0.7173], ["C", "4i", 0.2586, 0, 0.1149], ["C", "4i", 0.2746, 0, 0.9059], ["C", "8j", 0.0541, 0.3427, 0.3058], ["N", "4i", 0.114, 0, 0.9596], ["N", "4i", 0.1809, 0, 0.1418], ["N", "4i", 0.4187, 0, 0.5894], ["N", "8j", 0.0336, 0.1967, 0.2207], ["H", "4i", 0.0673, 0, 0.6141], ["H", "4i", 0.2092, 0, 0.5454], ["H", "4i", 0.3101, 0, 0.2708], ["H", "4i", 0.3393, 0, 0.895]], "relaxed_in": "r²SCAN+rVV10", "starting_structure": "a measured one from the Crystallography Open Database"}, "values": {"net_doping_per_cm3": [1e+18, 1e+19, 1e+20, 1e+21], "seebeck_coefficient_microvolt_per_K": {"300 K": [-706, -507, -310, -117], "600 K": [-745, -547, -348, -143], "900 K": [-737, -562, -364, -158]}, "seebeck_coefficient_with_scattering_by_density_of_states_microvolt_per_K": {"300 K": [-660, -462, -268, -99], "600 K": [-738, -540, -342, -149], "900 K": [-726, -568, -370, -170]}, "seebeck_coefficient_by_axis_microvolt_per_K": {"best conducting": {"300 K": [-703, -504, -307, -116], "600 K": [-743, -544, -346, -140], "900 K": [-756, -558, -359, -152]}, "second": {"300 K": [-705, -507, -309, -114], "600 K": [-748, -549, -350, -147], "900 K": [-773, -576, -378, -177]}, "third": {"300 K": [-726, -528, -330, -131], "600 K": [-753, -555, -356, -148], "900 K": [-572, -560, -363, -155]}}, "conductivity_over_relaxation_time_1e18_per_ohm_m_s": {"300 K": [0.0047, 0.047, 0.46, 3.8], "600 K": [0.0031, 0.031, 0.31, 2.6], "900 K": [0.0023, 0.023, 0.23, 2.0]}, "conductivity_over_relaxation_time_by_axis_1e18_per_ohm_m_s": {"best conducting": {"300 K": [0.0096, 0.095, 0.93, 7.6], "600 K": [0.0062, 0.062, 0.61, 5.2], "900 K": [0.0045, 0.045, 0.44, 3.8]}, "second": {"300 K": [0.0032, 0.032, 0.31, 2.6], "600 K": [0.0021, 0.021, 0.21, 1.8], "900 K": [0.0016, 0.016, 0.16, 1.4]}, "third": {"300 K": [0.0014, 0.014, 0.14, 1.3], "600 K": [0.0011, 0.011, 0.1, 0.93], "900 K": [0.00087, 0.0079, 0.078, 0.69]}}, "undoped_seebeck_coefficient_microvolt_per_K": {"900 K": 611}, "undoped_seebeck_coefficient_with_scattering_by_density_of_states_microvolt_per_K": {"900 K": 733}, "undoped_seebeck_coefficient_by_axis_microvolt_per_K": {"best conducting": {"900 K": 948}, "second": {"900 K": -897}, "third": {"900 K": -571}}, "undoped_conductivity_over_relaxation_time_1e18_per_ohm_m_s": {"900 K": 0.00064}, "undoped_conductivity_over_relaxation_time_by_axis_1e18_per_ohm_m_s": {"best conducting": {"900 K": 0.0015}, "second": {"900 K": 0.00026}, "third": {"900 K": 0.00012}}, "undoped_carriers_of_each_sign_per_cm3": {"900 K": 5.5e+16}, "fermi_level_above_the_conduction_band_bottom_eV": {"300 K": [-0.16, -0.1, -0.04, 0.04], "600 K": [-0.37, -0.25, -0.13, 0.01], "900 K": [-0.59, -0.41, -0.23, -0.03]}, "conductivity_mass_in_electron_masses": {"300 K": [6.0, 6.0, 6.1, 7.3], "600 K": [9.0, 9.1, 9.2, 11], "900 K": [12, 12, 13, 14]}, "seebeck_mass_in_electron_masses": {"300 K": [5.2, 5.2, 5.1, 4.4], "600 K": [3.5, 3.5, 3.5, 2.8], "900 K": [2.6, 2.6, 2.6, 2.2]}, "highest_power_factor_over_relaxation_time_1e10_W_per_m_K2_s": {"300 K": 6.5, "600 K": 6.1, "900 K": 5.3}, "doping_at_that_power_factor_per_cm3": {"300 K": 4e+20, "600 K": 5e+20, "900 K": 6e+20}, "seebeck_coefficient_at_that_power_factor_microvolt_per_K": {"300 K": -184, "600 K": -199, "900 K": -201}, "gap_of_these_bands_eV": 1.59}, "ground_state": {"method": "r²SCAN+rVV10", "program": "dft", "energy_above_hull_meV_per_atom": 322, "magnetic_order": "none"}, "notes_on_the_results": {"notes": ["The undoped crystal's own electrons and holes change the coefficient by 10 μV/K or more up to 10¹⁸ per cm³ at 900 K, and the second set's often at heavier doping and lower temperature too. Those values hang on the gap, and on giving electrons and holes the same relaxation time. r²SCAN usually makes a gap too narrow. HSE06 gives these bands a gap of 2.90 eV.", "The electrons are so heavy that they may hop rather than move in bands, which the calculation assumes.", "The bands have a gap of 1.59 eV, against a gap of 1.59 eV without spin–orbit coupling.", "Within 0.3 eV of their bottom, the conduction bands have minima at Γ (one valley) and at the zone-boundary point k = (0.5, 0.5, 0) (one valley, 0.27 eV higher). Here k is in the reciprocal axes of the conventional cell. Valleys with a barrier of under 15 meV between them count as one.", "The undoped values hang on the gap, and the coefficient above all on the assumption that electrons and holes have the same relaxation time. At 900 K they hold only for a perfect crystal, since a real one's defects can outnumber so few carriers. At 300 and 600 K the gap is too wide for the sums to give them.", "The remaining notes are on the crystal's structure and ground state.", "Its volume ends 12% smaller than in the measured structure from which it began. The calculation leaves out thermal and zero-point expansion.", "An atom of Fe has a shortest bond of 1.92 Å, against 2.15 in the starting structure. So it may have ended in a lower spin state than the real crystal's, and then the structure, moments and gap aren't the real one's."]}, "run_times": {"this_property": ["r²SCAN single point (31 atoms, 32 k-points): 13 s on 4 vCPUs (AMD EPYC).", "r²SCAN single point (31 atoms, 120 k-points): 10 s on 16 vCPUs (AMD EPYC).", "r²SCAN single point with band energies, 3 runs (31 atoms, 32 k-points): from 6 s (bands at 10 k-points) to 10 s (bands at 68 k-points) on 16 vCPUs (AMD EPYC), summing to 23 s.", "r²SCAN+SOC single point with band energies, 2 runs (31 atoms, 32 k-points): 22 s (bands at 37 k-points) and 75 s (bands at 178 k-points) on 16 vCPUs (AMD EPYC).", "BoltzTraP2, band interpolation and Boltzmann transport (31 atoms, 7 bands, 175 irreducible k-points): 4 s on 4 vCPUs (Intel Xeon).", "BoltzTraP2, band interpolation and search for valleys (31 atoms, 7 bands, 175 irreducible k-points): 2 s on 4 vCPUs (Intel Xeon).", "Together these used 36 vCPU-minutes."]}}